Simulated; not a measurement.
{"formula": "Yb2AmNbO6", "space_group": "Pc", "property": "plasma frequency and Fermi velocity", "method": {"name": "r²SCAN", "program": "The DFT code and BoltzTraP2 26.3.1", "known_error": "In our tests on 28 metals, its plasma frequencies missed the measured ones by 13% in the median and were mostly too high, most of all in the magnets Fe and FeSn, at 1.7 and 2.6 times the measured."}, "notes": ["BoltzTraP2 interpolated the bands from 588 irreducible k-points. The sums over the Fermi surface are at 300 K, without spin–orbit coupling. The plasma frequency is Drude's, unscreened. All electrons are taken to have one mean free path λ, which isn't calculated. Correlations that make electrons heavier are left out.", "In reality an actinide's 5f bands are much changed by spin–orbit coupling and by correlation, which are left out, so these figures are only a rough guide wherever those bands reach the Fermi level.", "These are the figures of the magnetic order that is given, and can change much with that order.", "The remaining notes are on the crystal's structure and ground state.", "One compound that might be among its lowest competing phases, Yb₅Am₁₁O₂₄ (structure by analogy, space group P1, with 40 atoms in its primitive cell), went uncalculated, so the energy above the hull may be too low.", "Nearly all the compounds of Am from which the hull is built are copies of like elements' compounds, so a missing competing phase is likelier than usual.", "r²SCAN binds trivalent Yb too weakly, by about 0.6 eV for each Yb atom beyond its usual error, and divalent YbCl₂ by 0.4, in our tests against measurement. It also puts Yb's filled 4f levels too high, which narrows the gap of a compound of divalent Yb or closes it.", "A partly filled 5f shell has several states in r²SCAN, and a calculation can end in one that is up to 0.1 eV per atom above the lowest, with another gap and another ranking of the magnetic orders. In our tests against measurement, r²SCAN bound trivalent americium too weakly, by about 0.8 eV for each Am atom, and tetravalent by 0.4. So it can make americium divalent where it really isn't.", "The ground state's moments on americium are the spins alone, without the orbital moments that spin–orbit coupling brings. In trivalent americium, the usual kind, the orbital moment cancels the spin, so americium may really have no moment.", "r²SCAN puts the filled 5f levels of americium too high and the empty ones too low, which can close a gap, and then makes its magnetic order unreliable.", "r²SCAN can give a metal moments that are too large, or that the real one lacks, and can choose the wrong order."], "caution": "Some of these results are doubtful; see the notes after them.", "values": {"plasma_frequency_eV": 0.18, "rms_fermi_velocity_1e5_m_per_s": 0.16, "resistivity_times_mean_free_path_1e-16_ohm_m2": 279, "lowest_plasma_frequency_eV": 0.14, "highest_plasma_frequency_eV": 0.23, "resistivity_times_mean_free_path_along_best_axis_1e-16_ohm_m2": 177, "resistivity_times_mean_free_path_along_worst_axis_1e-16_ohm_m2": 415, "spin_polarisation_of_current_percent": 100}, "structure": {"cell": {"a": 5.623, "b": 5.865, "c": 9.868, "beta": 124.92}, "sites": [["Yb", "2a", 0, 0.1847, 0], ["Yb", "2a", 0.2257, 0.2543, 0.7491], ["Am", "2a", 0.4549, 0.303, 0.4963], ["Nb", "2a", 0.7224, 0.2519, 0.2466], ["O", "2a", 0.0576, 0.052, 0.3052], ["O", "2a", 0.3679, 0.4279, 0.187], ["O", "2a", 0.4631, 0.0251, 0.6802], ["O", "2a", 0.6223, 0.2876, 0.0158], ["O", "2a", 0.8514, 0.1996, 0.4817], ["O", "2a", 0.9584, 0.4581, 0.8148]], "relaxed_in": "r²SCAN", "starting_structure": "a guess, made by putting other elements into another crystal's structure, with its cell estimated from like compounds, by learned potentials and a fit to DFT's volumes"}, "ground_state": {"method": "r²SCAN", "program": "dft", "energy_above_hull_meV_per_atom": 21, "magnetic_order": "ferromagnetic"}, "notes_on_the_results": {"notes": ["The plasma frequency is 0.23 eV at 10° from the normal to the ab plane and 0.14 across that direction, with a root mean square of 0.18.", "The resistivity times λ is 177 × 10⁻¹⁶ Ω m² at 11° from the normal to the ab plane, 370 along b and 415 at 11° from a, with a harmonic mean of 279.", "The mean plasma frequency is 0.18 eV for the majority spin and 0.00 eV for the minority spin, which add in squares. In these sums the two spins have 0.61 and 0.00 states per eV and atom. With one relaxation time, the current's spin polarisation is 100%, in favour of the majority spin.", "A plasma frequency under 0.2 eV may be mostly the k-mesh's noise.", "The remaining notes are on the crystal's structure and ground state.", "With an open 4f shell on Yb, the crystal may really have a gap: in our tests r²SCAN left none in NaYbS₂, to which HSE06 gave 2.2 eV.", "Spin–orbit coupling takes the ground state's density of states at the Fermi level from 0.78 to 1.04 per eV per atom. So large a change may come from a sharp peak, and is then unreliable."]}, "run_times": {"this_property": ["r²SCAN single point with band energies, with its SCF unconverged, 12 runs (20 atoms, 360 k-points, spin-polarised): from 14 min (bands at 294 k-points) to 56 min (bands at 226 k-points) on 16 vCPUs (Intel Xeon), summing to 6.1 h.", "r²SCAN single point with band energies, 6 runs (20 atoms, 360 k-points, spin-polarised): from 19 min (bands at 226 k-points) to 21 min (bands at 320 k-points) on 32 vCPUs (Intel Xeon), summing to 2.0 h.", "BoltzTraP2, band interpolation and Boltzmann transport, 3 runs (20 atoms, 22 bands): from 5 s (88 irreducible k-points) to 10 s (588 irreducible k-points) on 4 vCPUs (AMD EPYC), summing to 22 s.", "Together these used 161 vCPU-hours."]}}